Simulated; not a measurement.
{"property": "adsorption energy", "adsorbate": "GeCl4", "adsorbate_name": "germanium tetrachloride", "adsorbate_formula": "Cl4Ge", "surface": "a free monolayer of MoS₂", "series": ["Adsorption of the compounds MCl4 on a free monolayer of MoS₂, changing the central atom M"], "definition": "The energy of the slab with one adsorbate, less those of the relaxed clean slab and the free adsorbate, so that a negative one means binding. It has no zero-point, thermal or spin–orbit term.", "method": "Plane-wave PAW DFT, with a dipole correction and Gaussian smearing of 0.01 eV, extrapolated to none. r²SCAN+rVV10 relaxed the slabs at a cutoff of 570 eV with a shifted 2×2 mesh. rev-vdW-DF2, RPBE-D3, HSE06-D3 and ωB97M-V are self-consistent single points on those structures, at 510 eV (570 for ωB97M-V). D3 is the dftd3 library's, with zero damping for RPBE and Becke–Johnson damping for HSE06. The free adsorbate is in a box, at Γ. The DFT code's cutoffs are the middle of a smooth edge, and its single points have its search for lower electronic states. The slab's runs have no spin, and that with the adsorbate was tested for a magnetic state.", "slab": "The sheet has the bulk crystal's lattice, and one atom is held so that it can't drift. Its cell has 32 S and 16 Mo, and one adsorbate on one side, which is 0.72 per nm².", "search": "The learned potential PET-MAD with D3 and another learned potential proposed poses from 208 starts and 48 further moves. DFT took a few steps in 8 trials, and went on to relax 4. The search was for the whole molecule, and didn't look for its reactions, whose products may lie much lower. Starts were put in contact, so a barrier may lie between the gas and a structure here.", "known_errors": "Against 9 measured energies of hydrocarbons, N₂ and CO on graphite or graphene, r²SCAN+rVV10 passed our check. It missed them by 0.01 eV on average (3% of their mean), and changes between like cases by 0.02 eV (7%). The other methods' errors in the energies were 6% in rev-vdW-DF2 and 6% in RPBE-D3. None of those adsorbates had Cl or Ge, so this case counts as unchecked. In 76 adsorptions of molecules on silicon and, less often, its oxide and nitride, mostly weak ones, the mean differences from our values corrected to CCSD(T) were 8% (0.05 eV) for r²SCAN+rVV10, 10% for rev-vdW-DF2, 12% for ωB97M-V, 15% for RPBE-D3 and 17% for HSE06-D3. In 70 random cases, two searches that were at least as thorough as this one differed by over 0.05 eV in five (by up to 1.2 eV, or about 50%), and in a sixth only one of them found a minimum with the molecule whole. So a lower structure is missed in a few per cent or more. In 25 cases, 1.3 to 2 times the area moved the energy by 0.02 eV on average (1%), and 0.19 at most. In 27 cases on nine crystalline faces, a slab half as thick again moved it by 0.01 eV on average (1%) and 0.08 at most, but on rutile TiO₂(110) the thickness moved it by up to 0.3 eV (12%).", "adsorption_energy_eV": {"r²SCAN+rVV10": -0.39, "rev-vdW-DF2": -0.38, "RPBE-D3": -0.44, "HSE06-D3": -0.64, "ωB97M-V": -0.49}, "agreement": "The 5 functionals agree on the sign. They span 0.26 eV, or 67% of r²SCAN+rVV10's value.", "in_r²SCAN+rVV10": {"geometry": {"about": "A bond here is a distance within 0.4 Å of the sum of two covalent radii, or 0.3 Å with H.", "binding": "No atom of it is within bonding distance of the surface, and it has no ordinary hydrogen bond.", "pair_that_comes_nearest_to_a_bond_ang": {"adsorbate Cl to surface S": 3.63}, "height_of_its_lowest_Cl_over_the_outermost_S_ang": 3.23, "its_most_changed_bonds_free_and_adsorbed_ang": {"Ge–Cl": [[2.114, 2.117], [2.115, 2.117], [2.115, 2.117], [2.115, 2.115]]}, "largest_move_in_the_slab_but_for_H_ang": {"S": 0.0}, "shortest_distance_to_its_periodic_images_ang": 9.23}, "parts_of_the_energy_eV": {"straining_the_slab": 0.0, "straining_the_adsorbate": 0.0, "joining_the_two_in_those_shapes": -0.39}, "rVV10's_term_within_the_whole_eV": -0.31, "bader_charges_e": {"net_on_the_adsorbate's_atoms": 0.0}, "dipole_of_the_free_adsorbate_debye": 0.0, "shift_of_the_vacuum_level_on_adsorption_eV": -0.04, "vibrations": {"about": "Harmonic and unscaled. The slab is fixed. Modes against the surface are rough, and those under 100 cm⁻¹ aren't listed.", "free_per_cm": [450, 448, 448, 387, 168, 168, 168, 123, 123], "adsorbed_per_cm": [450, 443, 443, 384, 167, 167, 167, 126, 126], "change_of_zero_point_energy_on_adsorption_eV": 0.01}, "structure": {"about": "In Å, from the slab's nearest atom, with z along the outward normal.", "cell_ang": [[12.693, 0.0, 0.0], [-6.346, 10.992, 0.0], [0.0, 0.0, 24.0]], "adsorbate": ["Ge 0.00 -3.63 3.95", "Cl -0.01 -3.62 6.07", "Cl 1.73 -4.63 3.26", "Cl -0.01 -1.64 3.23", "Cl -1.73 -4.64 3.25"], "nearest_atoms_of_the_slab": ["S 0.00 0.00 0.00", "S -3.17 -5.50 0.00", "S 3.18 -5.50 0.00", "S -1.59 -2.75 0.00", "S 1.59 -2.75 0.00", "S 0.00 -5.50 0.00", "Mo 0.00 -1.83 -1.55", "Mo -1.59 -4.58 -1.55", "S -3.17 0.00 0.00", "Mo 1.59 -4.58 -1.55"]}}, "orbital_levels_from_the_vacuum_eV": {"about": "A thin slab's edges differ from a thick crystal's, and may be those of either face. An empty level within 1.2 eV of the vacuum is left out.", "r²SCAN+rVV10": {"clean_slab_over_the_whole_zone": {"highest_filled": -6.16, "lowest_empty": -4.4}, "free_adsorbate": {"highest_filled": -8.57, "lowest_empty": -3.28}, "clean_slab_on_the_mesh": {"highest_filled": -6.19, "lowest_empty": -4.34}, "with_the_adsorbate_on_the_mesh": {"highest_filled": -6.14, "lowest_empty": -4.3, "shares_of_those_on_the_adsorbate": [0.01, 0.0]}}, "HSE06": {"clean_slab_over_the_whole_zone": {"highest_filled": -6.38, "lowest_empty": -4.23}, "free_adsorbate": {"highest_filled": -9.27, "lowest_empty": -2.94}, "clean_slab_on_the_mesh": {"highest_filled": -6.44, "lowest_empty": -4.16}, "with_the_adsorbate_on_the_mesh": {"highest_filled": -6.42, "lowest_empty": -4.14, "shares_of_those_on_the_adsorbate": [0.0, 0.0]}}}, "runs_below": "They are those on the slab with its adsorbate, and any that ran out of memory. The references' had like inputs, and are left out with their warnings. The first steps were stopped after six on purpose, which the DFT code can call a failure.", "run_times": ["relaxations with a learned potential, and not DFT (53 atoms): 16 s on one shared H100.", "search for poses with the learned potential PET-MAD-S 1.6.0 and D3 (53 atoms): 400 s on 16 vCPUs (AMD EPYC).", "r²SCAN+rVV10 first steps from several poses in the DFT code, 2 runs (53 atoms): 288 to 1,045 s each on 8 vCPUs (AMD EPYC, Intel Xeon).", "r²SCAN+rVV10 relaxation, 3 runs (53 atoms): 30 to 81 s each on 8 vCPUs (AMD EPYC, Intel Xeon).", "r²SCAN+rVV10 forces at displaced structures, for vibrations, in the DFT code (53 atoms): 835 s on 8 vCPUs (AMD EPYC).", "r²SCAN+rVV10 single point, 2 runs (53 atoms): 407 to 525 s each on 8 vCPUs (AMD EPYC).", "rev-vdW-DF2 and RPBE single points (53 atoms): 86 s on 8 vCPUs (AMD EPYC).", "HSE06 single point (53 atoms): 775 s on 8 vCPUs (AMD EPYC).", "run in the DFT code that needed more memory: 1,618 s on 8 vCPUs (AMD EPYC).", "ωB97M-V single point (53 atoms): 1,254 s on 16 vCPUs (AMD EPYC)."]}